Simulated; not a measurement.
{"formula": "SrCaH2Cl2", "space_group": "P4mm", "property": "Bader charges", "method": {"name": "r²SCAN, with Bader's analysis of the density", "program": "our DFT code", "known_error": "In our tests on over 100 crystals, our DFT code's and VASP's mean charges of an element differed by 0.01 e in the median, and by about 0.3 e at most, in perchlorates, where our DFT code's match a calculation with all the electrons."}, "notes": ["A Bader charge is not an oxidation state: in a salt it's usually smaller, and in an alloy it also counts how the atoms share the space.", "Our own script averages the atoms' charges, and gives any maximum of the density on a bond between two like atoms of a non-metal or metalloid to those atoms.", "The remaining notes are on the crystal's structure and ground state.", "The gap in r²SCAN is typically 20 to 30% too narrow, by our tests."], "structure": {"cell": {"a": 3.969, "c": 6.899}, "sites": [["Sr", "1a", 0, 0, 0], ["Ca", "1b", 0.5, 0.5, 0.3968], ["H", "2c", 0.5, 0, 0.2094], ["Cl", "1a", 0, 0, 0.5445], ["Cl", "1b", 0.5, 0.5, 0.8414]], "relaxed_in": "r²SCAN", "starting_structure": "a calculated one from the Open Quantum Materials Database"}, "values": {"mean_charges_e": {"Sr": 1.55, "Ca": 1.57, "H": -0.73, "Cl": -0.83}, "mean_basin_volumes_Å3": {"Sr": 17.5, "Ca": 13.6, "H": 10.9, "Cl": 27.9}}, "ground_state": {"method": "r²SCAN", "program": "our DFT code", "energy_above_hull_meV_per_atom": 13, "magnetic_order": "none"}, "run_times": {"this_property": ["Our DFT code, r²SCAN single point with Bader charges (6 atoms, 384 k-points): 10 s on 4 vCPUs (Intel Xeon)."]}}